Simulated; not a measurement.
{"formula": "Ru5Si3", "space_group": "Cm", "property": "orbital make-up of the electronic states", "method": {"name": "r²SCAN, with Löwdin's projections of the states", "program": "our DFT code", "known_error": "In our tests on 61 crystals, our DFT code and VASP agreed within 0.05 eV on a centre and 1 point on a share nine times in ten, but another choice of orbitals often changes a share by 10 to 60% of itself, and typically moves a centre by 0.1 eV, or by 0.3 for an early metal's d and 0.7 for a metal's p."}, "notes": ["Our DFT code projects the states on free atoms' orbitals, made orthogonal by Löwdin's method, and our own script averages over energy, so counts and shares are approximate.", "A shell's centre is the mean energy of the middle 80% of its filled states, over all its element's atoms, and its marks are the means around their 10% and 90% points. Its count includes its share of the bonds, so a formally empty shell has one too.", "Energies are from the Fermi level, and states are counted down to −12 eV, or −17 for Si 3p. A shell may have gaps between its marks, so its centre is a mean and needn't be a level. Weight in a distant band can pull a mark far out, and the centre too.", "Densities of states are of both spins, and are converged to about 5%, except beside narrow peaks and in dips. Those at the Fermi level are averaged over about 0.1 eV, so beside a steep edge they take in its tail.", "The rest of the states lies in shells that aren't named, such as most elements' outer s, or in no orbital, as between the atoms. Most metals' empty p shells aren't projected on, so their neighbours' counts and shares take in part of that weight."], "caution": "The crystal's structure or ground state is in some doubt; see the notes after the results.", "structure": {"cell": {"a": 5.013, "b": 12.946, "c": 6.924, "beta": 110.39}, "sites": [["Ru", "2a", 0, 0, 0], ["Ru", "2a", 0.4729, 0, 0.9493], ["Ru", "4b", 0.052, 0.1796, 0.7567], ["Ru", "4b", 0.269, 0.1849, 0.1758], ["Ru", "4b", 0.3413, 0.3963, 0.3267], ["Ru", "4b", 0.4743, 0.1061, 0.5976], ["Si", "2a", 0.0569, 0, 0.6377], ["Si", "2a", 0.4086, 0, 0.297], ["Si", "4b", 0.1688, 0.25, 0.4657], ["Si", "4b", 0.2311, 0.3366, 0.9641]], "relaxed_in": "r²SCAN", "starting_structure": "a calculated one from the Alexandria database"}, "values": {"filled_shells": {"Ru 4d": {"electrons_per_atom": 7.4, "centre_eV": -3.05, "lower_mark_eV": -6.0, "upper_mark_eV": -0.7}, "Si 3p": {"electrons_per_atom": 2.6, "centre_eV": -4.86, "lower_mark_eV": -7.5, "upper_mark_eV": -2.0}}, "states_at_the_fermi_level_per_eV_per_atom": 0.57, "mean_states_per_eV_per_atom_in_ranges_from_the_fermi_level": {"−1.5 to 0 eV": 0.9, "−0.3 to 0 eV": 0.58, "0 to 0.3 eV": 0.62, "0 to 1.5 eV": 0.65}, "shares_at_the_fermi_level_percent": {"Ru 4d": 88, "Si 3p": 7, "the rest": 5}, "states_at_the_fermi_level_per_eV_per_atom_of_its_element": {"Ru 4d": 0.8, "Si 3p": 0.1}}, "ground_state": {"method": "r²SCAN", "program": "our DFT code", "energy_above_hull_meV_per_atom": 79, "magnetic_order": "ferromagnetic", "kind_of_order_is_decided_in_this_method": false}, "notes_on_the_results": {"notes": ["Within 1.5 eV of the Fermi level the density of states, per eV and atom and averaged over about 0.1 eV, is highest (1.18) at −0.75 eV. Within 1.5 eV of the Fermi level it is lowest (0.45) at the upper end of that range.", "The remaining notes are on the crystal's structure and ground state.", "Another structure of this formula, one from the Materials Project in space group Pbam, lies 41 meV per atom below the crystal.", "The magnetic order is undecided, since the lowest states are too close to rank with confidence. DFT often gives a metal weak moments that the real one lacks, so this one's may not be real."]}, "run_times": {"this_property": ["Our DFT code, r²SCAN single point with density of states (16 atoms, 384 k-points, 2,250-point k-mesh for the density of states, spin-polarised): 7.7 min on 16 vCPUs (Intel Xeon)."]}}